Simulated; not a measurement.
{"formula": "Na3Ca3GaP4", "space_group": "P6_3mc", "property": "surface energy and band edges", "of": {"face": "(0 0 0 1)", "terminations": ["P, with 3 Ca at 1.91 Å beneath it as cut", "Ga, with 3 P at 0.75 Å and 3 Na at 1.45 Å beneath it as cut"]}, "method": {"name": "r²SCAN on a slab", "program": "dft"}, "notes": ["The cut isn't flat, but goes round some atoms.", "The slab's two sides differ, so its energy and stress are their means, and any pair of numbers is in the order of the terminations.", "The slab is bare and stoichiometric. A learned potential (PET-OMat) chose its cut.", "The remaining notes are on the crystal's structure and ground state.", "The gap in r²SCAN is typically 20 to 30% too narrow, by our tests."], "caution": "Some of these results are doubtful; see the notes after them.", "values": {"mean_surface_energy_J_per_m2": null, "ionisation_energy_eV": null, "electron_affinity_eV": null}, "structure": {"cell": {"a": 9.15, "c": 7.017}, "sites": [["Na", "6c", 0.1364, 0.8636, 0], ["Ca", "6c", 0.4757, 0.5243, 0.3272], ["Ga", "2b", "1/3", "2/3", 0.7064], ["P", "2b", "1/3", "2/3", 0.0551], ["P", "6c", 0.1913, 0.8087, 0.5998]], "relaxed_in": "r²SCAN", "starting_structure": "a measured one from the Crystallography Open Database", "slab": {"atoms": 66, "thickness_A": 21.1, "surface_cell": {"a": 9.15, "b": 9.15, "gamma": 120.0}}}, "ground_state": {"method": "r²SCAN", "program": "dft", "energy_above_hull_meV_per_atom": 0, "magnetic_order": "none"}, "notes_on_the_results": {"notes": ["As cut, the slab has an electric field inside, from a polar cut or from charge that passes between its sides, and it wasn't relaxed. Another termination of this face needn't have one. Such a field tilts a slab's levels, and makes its energy depend on its thickness. So its figures are unreliable, and none is given as a value.", "The cut breaks 8.3 Ca–P (3.16 Å), 8.3 Na–P (2.94 to 3.14 Å) and 2.8 Ga–P (2.45 Å) bonds per nm², besides 4.1 Ca–P (3.42 Å) contacts, for the two new faces together."], "on_the_method": {"known_error": "None applies, since it gives no value."}}, "run_times": {"this_property": ["The learned potential PET-OMat, first guess at the structure, which DFT may not use (22 atoms): 7 s on 4 vCPUs (AMD EPYC).", "The learned potential PET-OMat, screening and relaxations of candidate slabs, 3 runs (at most 128 atoms): from 70 s (1 face) to 5.3 min (12 faces) on 16 vCPUs, summing to 8.2 min.", "r²SCAN relaxation in a fixed cell, 6 runs (cell with vacuum): from 34 s (44 atoms, 6 k-points, 5 steps) to 7.8 min (132 atoms, 6 k-points, 6 steps) on 16 vCPUs (Intel Xeon), summing to 15 min.", "r²SCAN single point, 14 runs: from 21 s (44 atoms, 9 k-points, cell with vacuum) to 16 min (132 atoms, 24 k-points, cell with vacuum) on 16 vCPUs, summing to 40 min.", "r²SCAN single point, 5 runs: from 26 s (22 atoms, 36 k-points) to 96 s (44 atoms, 4 k-points, cell with vacuum) on 4 vCPUs (Intel Xeon), summing to 4.5 min.", "r²SCAN single point with band energies, 3 runs (bands at 14 k-points, cell with vacuum): from 91 s (66 atoms, 9 k-points) to 13 min (132 atoms, 8 k-points) on 16 vCPUs (Intel Xeon), summing to 25 min.", "r²SCAN single point with band energies, 2 runs (22 atoms, bands at 1 k-point): 29 s (3×3×3 k-mesh) and 35 s (36 k-points) on 4 vCPUs (Intel Xeon).", "HSE06 single point, 3 runs: from 41 s (22 atoms, 36 k-points) to 2.5 min (66 atoms, 2 k-points, cell with vacuum) on 16 vCPUs (Intel Xeon), summing to 4.3 min.", "Together these used 25 vCPU-hours.", "These runs were for 4 cuts of its faces together."]}}